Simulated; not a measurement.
{"formula": "Co2PdRhO6", "space_group": "R3", "property": "refractive index and optical absorption", "method": {"name": "r²SCAN+U by independent particles, moved to HSE06's gap, without excitons, local fields, phonons or spin–orbit coupling", "program": "dft", "known_error": "We have no test on magnets, and in our tests on 54 other crystals with direct gaps over 1.2 eV, it missed the refractive index measured below the gap by 3% on average."}, "notes": ["In a magnet one shift for all transitions is crude, and those within an ion's own shell, which colour many such crystals, are missing.", "The onsets share the error of HSE06's gap. In our tests on 44 magnetic insulators of 3d metals, HSE06 missed the measured gap, mostly an edge of absorption, by 0.7 eV on average, and was usually too wide.", "Coordinates of k are in the reciprocal axes of the conventional cell.", "The remaining notes are on the crystal's structure and ground state.", "In our tests on oxides, the gap in r²SCAN with a U missed measured ones by 0.5 eV on average, and was about as often too wide as too narrow.", "r²SCAN+U can choose the wrong magnetic order, or give one to a crystal that really has none."], "structure": {"cell": {"a": 5.053, "c": 13.584}, "sites": [["Co", "3a", 0, 0, 0], ["Co", "3a", 0, 0, 0.4866], ["Pd", "3a", 0, 0, 0.1952], ["Rh", "3a", 0, 0, 0.6893], ["O", "9b", 0.0001, 0.706, 0.0893], ["O", "9b", 0.0128, 0.3653, 0.2632]], "relaxed_in": "r²SCAN+U (U = 2.3 eV on Co)", "starting_structure": "a calculated one from the Alexandria database"}, "values": {"refractive_index_at_long_wavelengths": 3.45, "electronic_permittivity": 11.9, "refractive_index_at_589_nm": 5.15, "refractive_index_at_589_nm_by_polarisation": {"across c": 4.69, "along c": 5.96}, "birefringence_at_long_wavelengths": 0.158, "birefringence_at_589_nm": 1.274, "abbe_number": null, "onset_of_direct_absorption_at_1_per_μm_eV": 1.92, "onset_above_band_gap_eV": 0.13, "onset_of_direct_absorption_at_10_per_μm_eV": 1.95, "direct_absorption_at_589_nm_per_μm": 39, "efficiency_of_an_ideal_solar_cell_0.5_μm_thick_by_direct_absorption_percent": 22.5}, "ground_state": {"method": "r²SCAN+U", "program": "dft", "energy_above_hull_meV_per_atom": 76, "magnetic_order": "ferromagnetic"}, "notes_on_the_results": {"notes": ["Every transition is moved up by 0.90 eV, which makes the least direct gap 1.92 eV, as in HSE06. The band gap in HSE06 is 1.79 eV, and without a phonon or the flip of a spin nothing is absorbed between the two.", "The transition across r²SCAN+U's least direct gap, at a point near k = (0.55, −0.37, 0.53), is weak: its Kane energy 2|p|²/m is 0.28 eV, as a mean over polarisations (0.35 across c and 0.15 along c). No transition at that point up to 3.0 eV higher has a mean Kane energy of 1 eV. But absorption is strong just above that gap, so the transition across the least direct gap doesn't describe the edge.", "Up to 9 eV, the mean ε₂, smoothed by 0.1 eV, has peaks of 24 at 2.3 eV and 9.2 at 5.1 eV.", "Light of 589 nm lies above the direct gap, so the index there is the real part of a complex one, which we haven't tested and which can change fast with the wavelength. The mean index doesn't rise from 656 nm to 486, where it is 5.14 and 3.25, so it has no Abbe number.", "Sunlight (AM1.5G) offers 20.0 mA/cm² above the band gap of 1.79 eV, of which a film 500 nm thick on a mirror, with no reflection at its front, absorbs 16.5 by direct transitions. With only the radiative loss of a perfect absorber with that gap, a film's efficiency would be 22.5%."]}, "run_times": {"this_property": ["HSE06 single point with band energies (10 atoms, 4×4×4 k-mesh, bands at 7 k-points, spin-polarised): 65 s on 16 vCPUs (Intel Xeon).", "r²SCAN+U single point with independent-particle optics (10 atoms, 8×8×8 k-mesh, 99 bands, k·p interpolation between the k-points, spin-polarised): 72 s on 16 vCPUs (Intel Xeon).", "r²SCAN+U single point with independent-particle optics (10 atoms, 8×8×8 k-mesh, 1 k-point for the optics, 33 empty bands, spin-polarised): 63 s on 16 vCPUs (Intel Xeon).", "Together these used 53 vCPU-minutes."]}}